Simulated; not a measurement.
{"material": "amorphous SiO₂/largely crystalline HfO₂ with an oxide layer of 75% Ti and 25% Ge", "family": "dipole layers between amorphous silica and largely crystalline hafnia", "design": {"dopant": "Ti", "codopant": "Ge", "share": 25}, "added_cations_1e14_per_cm2": {"Ge": 1.81, "Ti": 5.44}, "method": "Learned potentials made this structure. NEP89 quenched the two films, and PET-MAD relaxed them, and then, with every mass set to 25 u, melted the middle of the stack at 5000 K, held it at 3200 K for 4.5 ps, cooled it to 1400 K in 9 ps and then to 100 K, and relaxed it. r²SCAN at 500 eV (PAW, Γ point, dipole correction) then relaxed it for up to 12 steps, towards 0.12 eV/Å. Atoms tagged 0 stayed where the potentials put them, and those tagged 2 moved as one body. The undoped stacks' and crystalline oxides' values were calculated beforehand in the DFT code, with the same PAW files. A threshold shift is the vacuum step of a blank, which is the same stack with a layer of HfO₂, less this stack's.", "check_against_measurements": "This method missed its check: for six elements, differences between mean shifts were 0.32 V off, where 0.25 was allowed and predicting no change gives 0.44. That supports a large change's direction, and not its size. The other quantities are unchecked. No measured shift was compared for Ge. Measured with Ti alone, in other stacks: about +0.25 V for 1 nm of its oxide (Maeng et al., Applied Physics Letters 96, 082905, 2010).", "limits": "There is no silicon channel, gate metal or fixed charge, and the layer was put at the interface by hand. The potentials have no explicit long-range electrostatics. PET-MAD's energies favour large dipoles more than r²SCAN's do, so it probably exaggerates differences between layers. The slab's free faces can set its gap. The melt's height is fixed by an assumed volume for each oxide, which the added thickness mostly repeats.", "note": "This is one small glass. Its step scatters from glass to glass by 0.6 to 1.2 V, depending on the layer, so only the mean of many is a prediction. A state's shares are as the DFT code divides it among the atoms, and another division would give other shares.", "zero_of_the_shifts": "The blank only adds HfO₂ to HfO₂, which should shift nothing, yet its vacuum step lies 0.26 ± 0.05 V from that of the stack with no layer, for an unknown cause. So the zero of these shifts is unsure by about that much, and those from the blank were mostly more negative than the measured ones. This layer's mean shift is negative from the blank and positive from the stack with no layer, so the calculation doesn't show which way it moves a threshold.", "threshold_shift_of_all_cells_V": {"mean": -0.078, "standard_error": 0.054, "cells": 124, "mean_from_the_stack_with_no_layer": 0.187}, "r2SCAN": {"vacuum_step_hafnia_less_silica_eV": -0.875, "slab_gap_eV": 2.905, "highest_filled_state_shares": {"Si": 0.0, "O": 0.95, "Hf": 0.03, "Ti": 0.01, "Ge": 0.0}, "lowest_empty_state_shares": {"Si": 0.0, "O": 0.17, "Hf": 0.03, "Ti": 0.8, "Ge": 0.0}, "threshold_shift_V": -0.544, "largest_force_left_eV_per_angstrom": 0.079, "dopants": {"Ge": {"effective_coordination_number": 4.27, "oxygen_bond_angstrom": 1.776, "share_of_its_oxygens_on_Si": 0.33, "share_of_its_oxygens_on_Hf": 0.44}, "Ti": {"effective_coordination_number": 4.34, "oxygen_bond_angstrom": 1.873, "share_of_its_oxygens_on_Si": 0.31, "share_of_its_oxygens_on_Hf": 0.62}}, "Si_O_Si_bridges": 41, "oxygens_on_one_Si": 14, "O_O_bonds": 0}, "structure_from_the_learned_potentials": {"cell_angstrom": [10.5, 10.5, 29.0], "elements": "Si O O Si Si Si Si O O Si Si O Si O O O O O O Si O O Si O O O O Si O Si O Si O O O O O O Si O O O Si O Si O Si Si O Si O Si Si O O Si O O O O O O O Si O Si O O O O O O O O O Hf Hf Hf O O O Hf O Hf O Hf O Hf Hf Hf O O O Hf O O Hf Hf O O Hf Hf O O O Hf O O Hf O O Hf O O O O O Hf Hf O O Hf O O Hf O O Hf Hf O O O O O O O O O O O Hf O O O Ti O Ge O O O O O O O O O Ti O O O Ti Ge O O Ti Ti Ti O", "tags": "000110000011010101110110011001011111011101001111100011011110010010101010121212222212222122112112112121211122111211212122112212222111211211211122111111111111111111111111", "positions_angstrom": [[0.76, 0.581, 5.904], [4.452, 4.374, 8.07], [8.65, 3.185, 6.793], [3.107, 3.948, 11.989], [9.315, 3.428, 10.306], [4.683, 7.5, 6.603], [5.706, 1.906, 5.996], [0.191, 9.733, 6.611], [2.17, 0.05, 5.251], [8.631, 1.666, 6.204], [6.153, 7.072, 10.646], [4.575, 7.082, 10.315], [9.533, 9.768, 7.753], [0.823, 8.531, 17.626], [4.379, 6.017, 5.99], [9.689, 4.366, 11.545], [1.183, 1.844, 6.829], [1.81, 1.071, 9.823], [10.038, 1.929, 10.43], [7.778, 1.518, 11.378], [5.341, 3.475, 5.732], [5.638, 10.055, 9.319], [9.305, 3.87, 16.596], [3.704, 10.429, 7.506], [3.813, 7.754, 7.959], [4.221, 1.613, 9.736], [10.344, 6.054, 13.473], [9.352, 4.511, 7.397], [2.787, 3.875, 6.093], [0.227, 4.657, 12.754], [4.206, 8.718, 5.613], [1.181, 8.064, 19.113], [10.264, 10.005, 9.156], [9.023, 7.894, 15.678], [8.525, 1.689, 12.77], [6.233, 0.8, 11.825], [7.197, 1.58, 5.454], [6.529, 8.556, 11.262], [3.187, 4.445, 9.093], [10.426, 0.68, 15.087], [8.646, 0.603, 7.446], [3.784, 4.198, 10.549], [1.56, 3.396, 7.04], [2.054, 3.38, 8.586], [3.267, 7.302, 9.392], [1.698, 4.711, 12.084], [2.166, 9.165, 11.489], [3.074, 1.249, 10.81], [2.256, 8.354, 10.072], [7.62, 7.162, 7.752], [9.89, 1.242, 5.211], [4.726, 0.668, 8.536], [6.518, 10.03, 10.665], [2.914, 2.323, 12.007], [8.622, 8.436, 7.749], [0.364, 0.512, 10.243], [7.078, 6.854, 9.299], [8.003, 0.179, 10.451], [0.311, 3.3, 16.82], [9.582, 4.357, 8.993], [0.354, 4.46, 6.761], [0.739, 10.027, 11.518], [4.675, 0.869, 5.277], [4.265, 4.461, 6.446], [6.111, 0.151, 16.543], [3.661, 10.243, 5.881], [2.488, 5.907, 9.129], [8.454, 5.859, 7.168], [2.495, 8.205, 12.707], [5.608, 1.663, 7.613], [7.758, 2.893, 10.517], [6.298, 7.531, 6.865], [7.598, 10.318, 14.376], [6.55, 1.557, 23.787], [6.796, 5.559, 16.511], [5.112, 1.556, 22.261], [6.403, 0.211, 18.646], [10.368, 5.051, 22.257], [6.224, 10.305, 21.974], [8.995, 5.05, 23.725], [3.698, 6.811, 21.782], [10.362, 1.555, 22.258], [10.281, 1.414, 20.225], [5.11, 8.557, 22.267], [3.696, 10.309, 21.779], [7.698, 10.304, 23.359], [8.957, 3.296, 21.774], [3.265, 0.142, 19.696], [7.7, 6.804, 23.359], [7.701, 3.301, 23.357], [4.482, 10.246, 18.219], [6.576, 7.967, 16.354], [3.739, 8.561, 23.739], [2.461, 4.182, 16.342], [5.513, 1.966, 14.938], [8.95, 6.806, 21.775], [1.048, 10.151, 16.446], [9.233, 10.332, 19.455], [1.298, 8.556, 23.786], [1.537, 5.745, 15.537], [2.448, 6.806, 23.364], [0.831, 2.341, 18.711], [6.233, 3.304, 21.966], [8.241, 10.075, 17.591], [8.531, 3.024, 15.379], [3.999, 3.228, 19.495], [0.984, 3.303, 21.966], [6.556, 5.052, 23.787], [4.09, 1.055, 16.473], [7.318, 9.223, 19.681], [4.995, 8.243, 20.232], [2.449, 3.304, 23.36], [2.483, 3.777, 18.299], [2.475, 8.821, 19.773], [0.977, 6.806, 21.973], [1.937, 6.595, 19.183], [0.975, 10.307, 21.973], [6.826, 7.091, 19.66], [2.445, 10.307, 23.363], [8.991, 8.556, 23.73], [7.736, 1.489, 19.476], [6.229, 3.669, 16.041], [3.74, 1.556, 23.735], [3.706, 3.302, 21.778], [8.269, 3.505, 19.712], [6.225, 6.807, 21.976], [1.304, 5.053, 23.786], [10.362, 8.556, 22.259], [5.116, 5.053, 22.262], [7.206, 5.13, 20.046], [4.852, 9.788, 13.979], [8.288, 7.048, 18.359], [8.947, 10.306, 21.772], [4.397, 5.114, 20.142], [6.486, 4.443, 14.207], [6.551, 8.555, 23.789], [8.056, 3.598, 17.632], [3.361, 10.303, 11.473], [1.298, 1.559, 23.788], [3.607, 7.664, 16.375], [3.317, 8.464, 14.52], [10.138, 3.911, 19.387], [3.744, 5.055, 23.731], [8.99, 1.55, 23.732], [3.724, 6.89, 19.754], [4.885, 6.897, 14.311], [5.487, 5.543, 13.345], [5.075, 2.617, 17.7], [10.41, 0.648, 17.945], [6.34, 6.011, 11.853], [2.892, 10.204, 15.527], [2.94, 2.486, 15.623], [10.394, 8.615, 20.025], [9.444, 5.477, 16.26], [1.172, 8.417, 15.006], [4.988, 1.426, 20.105], [5.056, 6.688, 16.462], [5.178, 6.728, 18.396], [4.424, 4.843, 16.248], [4.076, 4.517, 13.108], [9.602, 2.0, 14.246], [8.113, 6.724, 16.672], [2.43, 1.95, 19.998], [0.22, 3.347, 13.739], [0.208, 6.864, 15.09], [6.029, 0.549, 13.87], [7.53, 9.513, 16.037], [2.329, 0.854, 17.735]]}, "structure_after_r2SCAN": {"cell_angstrom": [10.5, 10.5, 29.0], "elements": "Si O O Si Si Si Si O O Si Si O Si O O O O O O Si O O Si O O O O Si O Si O Si O O O O O O Si O O O Si O Si O Si Si O Si O Si Si O O Si O O O O O O O Si O Si O O O O O O O O O Hf Hf Hf O O O Hf O Hf O Hf O Hf Hf Hf O O O Hf O O Hf Hf O O Hf Hf O O O Hf O O Hf O O Hf O O O O O Hf Hf O O Hf O O Hf O O Hf Hf O O O O O O O O O O O Hf O O O Ti O Ge O O O O O O O O O Ti O O O Ti Ge O O Ti Ti Ti O", "tags": "000110000011010101110110011001011111011101001111100011011110010010101010121212222212222122112112112121211122111211212122112212222111211211211122111111111111111111111111", "positions_angstrom": [[0.76, 0.581, 5.904], [4.452, 4.374, 8.07], [8.65, 3.185, 6.793], [3.085, 3.911, 11.965], [9.312, 3.374, 10.276], [4.683, 7.5, 6.603], [5.706, 1.906, 5.996], [0.191, 9.733, 6.611], [2.17, 0.05, 5.251], [8.631, 1.666, 6.204], [6.157, 7.002, 10.64], [4.58, 7.024, 10.306], [9.533, 9.768, 7.753], [0.945, 8.308, 17.617], [4.379, 6.017, 5.99], [9.639, 4.27, 11.555], [1.183, 1.844, 6.829], [1.861, 1.023, 9.803], [10.077, 1.894, 10.356], [7.811, 1.42, 11.328], [5.341, 3.475, 5.732], [5.624, 10.019, 9.291], [9.379, 3.663, 16.579], [3.704, 10.429, 7.506], [3.813, 7.754, 7.959], [4.253, 1.599, 9.753], [10.347, 5.905, 13.489], [9.352, 4.511, 7.397], [2.787, 3.875, 6.093], [0.212, 4.524, 12.74], [4.206, 8.718, 5.613], [1.294, 7.8, 19.092], [10.288, 9.978, 9.146], [9.101, 7.702, 15.672], [8.61, 1.528, 12.693], [6.272, 0.711, 11.797], [7.197, 1.58, 5.454], [6.527, 8.494, 11.241], [3.187, 4.442, 9.092], [10.541, 0.517, 15.046], [8.646, 0.603, 7.446], [3.785, 4.175, 10.539], [1.56, 3.396, 7.04], [2.054, 3.38, 8.586], [3.277, 7.284, 9.39], [1.65, 4.624, 12.011], [2.201, 9.14, 11.502], [3.104, 1.213, 10.816], [2.288, 8.349, 10.075], [7.62, 7.162, 7.752], [9.89, 1.242, 5.211], [4.726, 0.668, 8.536], [6.522, 9.958, 10.623], [2.928, 2.288, 12.0], [8.622, 8.436, 7.749], [0.412, 0.479, 10.224], [7.079, 6.822, 9.285], [8.005, 0.095, 10.37], [0.387, 3.1, 16.825], [9.582, 4.357, 8.993], [0.354, 4.46, 6.761], [0.776, 10.014, 11.517], [4.675, 0.869, 5.277], [4.265, 4.461, 6.446], [6.221, -0.061, 16.613], [3.661, 10.243, 5.881], [2.482, 5.9, 9.118], [8.454, 5.859, 7.168], [2.534, 8.167, 12.706], [5.608, 1.663, 7.613], [7.768, 2.799, 10.473], [6.298, 7.531, 6.865], [7.685, 10.218, 14.412], [6.651, 1.274, 23.78], [6.89, 5.348, 16.339], [5.213, 1.273, 22.254], [6.496, -0.108, 18.705], [10.469, 4.768, 22.25], [6.326, 10.022, 21.968], [9.096, 4.767, 23.718], [3.8, 6.528, 21.775], [10.463, 1.272, 22.252], [10.383, 1.143, 20.215], [5.211, 8.274, 22.26], [3.798, 10.026, 21.772], [7.799, 10.021, 23.352], [9.058, 3.013, 21.767], [3.341, -0.117, 19.697], [7.801, 6.521, 23.353], [7.802, 3.018, 23.35], [4.564, 9.982, 18.232], [6.65, 7.764, 16.384], [3.84, 8.278, 23.732], [2.508, 3.945, 16.342], [5.58, 1.716, 14.974], [9.051, 6.523, 21.768], [1.135, 9.935, 16.427], [9.346, 10.064, 19.446], [1.399, 8.273, 23.78], [1.622, 5.518, 15.486], [2.549, 6.523, 23.357], [0.921, 2.099, 18.709], [6.334, 3.021, 21.959], [8.346, 9.768, 17.615], [8.622, 2.83, 15.346], [4.079, 2.968, 19.486], [1.085, 3.02, 21.959], [6.657, 4.769, 23.78], [4.189, 0.819, 16.5], [7.448, 8.91, 19.71], [5.108, 7.953, 20.22], [2.55, 3.021, 23.354], [2.569, 3.534, 18.296], [2.597, 8.53, 19.771], [1.078, 6.523, 21.966], [2.039, 6.326, 19.142], [1.076, 10.024, 21.966], [6.94, 6.791, 19.671], [2.546, 10.024, 23.356], [9.092, 8.273, 23.723], [7.826, 1.203, 19.464], [6.227, 3.475, 16.008], [3.842, 1.273, 23.729], [3.807, 3.019, 21.771], [8.37, 3.219, 19.707], [6.326, 6.524, 21.969], [1.405, 4.77, 23.78], [10.463, 8.274, 22.252], [5.218, 4.77, 22.256], [7.291, 4.824, 20.066], [4.979, 9.577, 14.0], [8.35, 6.715, 18.334], [9.048, 10.024, 21.766], [4.489, 4.844, 20.134], [6.433, 4.156, 14.105], [6.652, 8.272, 23.783], [8.152, 3.388, 17.632], [3.4, 10.274, 11.486], [1.399, 1.276, 23.781], [3.69, 7.464, 16.375], [3.4, 8.27, 14.518], [10.234, 3.651, 19.42], [3.845, 4.772, 23.725], [9.092, 1.268, 23.725], [3.825, 6.618, 19.746], [4.986, 6.735, 14.316], [5.522, 5.384, 13.315], [5.143, 2.407, 17.699], [10.49, 0.419, 17.916], [6.35, 5.917, 11.826], [2.987, 9.988, 15.523], [3.032, 2.262, 15.651], [10.513, 8.34, 20.011], [9.532, 5.27, 16.249], [1.263, 8.207, 15.016], [5.073, 1.148, 20.096], [5.132, 6.483, 16.464], [5.294, 6.44, 18.38], [4.48, 4.636, 16.244], [4.0, 4.521, 13.105], [9.673, 1.809, 14.204], [8.188, 6.512, 16.628], [2.513, 1.691, 19.994], [0.261, 3.188, 13.691], [0.292, 6.659, 15.107], [6.113, 0.372, 13.837], [7.603, 9.313, 16.048], [2.414, 0.596, 17.741]]}, "run_times": ["melt and quench of 2 cells with the learned potential PET-MAD, 64 runs (168 atoms): 2,078 to 5,121 s each on 4 vCPUs (AMD EPYC, Intel Xeon).", "r²SCAN relaxation, 128 runs (168 atoms): 101 to 669 s each on 16 vCPUs (AMD EPYC, Intel Xeon).", "HSE06 single point, 4 runs (168 atoms): 376 to 597 s each on 16 vCPUs (AMD EPYC)."]}